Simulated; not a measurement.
{"formula": "BaMgBr4", "space_group": "I4_1/a", "property": "Bader charges", "method": {"name": "r²SCAN+rVV10, with Bader's analysis of the density", "program": "our DFT code", "known_error": "In our tests on over 100 crystals, our DFT code's and VASP's mean charges of an element differed by 0.01 e in the median, and by about 0.3 e at most, in perchlorates, where our DFT code's match a calculation with all the electrons."}, "notes": ["A Bader charge is not an oxidation state: in a salt it's usually smaller, and in an alloy it also counts how the atoms share the space.", "Our own script averages the atoms' charges, and gives any maximum of the density on a bond between two like atoms of a non-metal or metalloid to those atoms.", "The remaining notes are on the crystal's structure and ground state.", "The gap of a halide in r²SCAN+rVV10 is typically 25 to 35% too narrow, by our tests."], "structure": {"origin_choice": 2, "cell": {"a": 7.133, "c": 15.659}, "sites": [["Ba", "4a", 0, 0.25, 0.125], ["Mg", "4b", 0, 0.25, 0.625], ["Br", "16f", 0.1588, 0.0045, 0.2909]], "relaxed_in": "r²SCAN+rVV10", "starting_structure": "a calculated one from the Alexandria database"}, "values": {"mean_charges_e": {"Ba": 1.59, "Mg": 1.7, "Br": -0.82}, "mean_basin_volumes_Å3": {"Ba": 27.2, "Mg": 6.5, "Br": 41.0}}, "ground_state": {"method": "r²SCAN+rVV10", "program": "our DFT code", "energy_above_hull_meV_per_atom": 49, "magnetic_order": "none"}, "run_times": {"this_property": ["Our DFT code, r²SCAN+rVV10 single point with Bader charges (12 atoms, 128 k-points): 20 s on 4 vCPUs (AMD EPYC)."]}}